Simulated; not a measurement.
{"material": "amorphous Ni₅₇Zr₃₅Si₈", "family": "amorphous metals", "design": {"base": "Ni", "second": "Zr", "second_percent": 35, "third": "Si", "third_percent": 8, "fourth": null, "fourth_percent": 0}, "nominal_atomic_percent": {"Ni": 57.0, "Si": 8.0, "Zr": 35.0}, "method": "One cell of this glass, which learned potentials quenched from the melt and DFT then relaxed. One cell's values scatter about the glass's. So fast a quench leaves more disorder than a real glass has, and the composition may really crystallise or unmix. VASP then calculated the cells in r²SCAN at one k-point, without spin. A cell counts as relaxed if no force is over 0.15 eV/Å. A learned potential proposes how the ions follow a strain, and directions in which it slides are pinned. That can leave one cell's modulus a fifth too high. The moduli are Voigt's averages, an upper bound. Neighbours are counted within the mean of their solid-angle shells, and their means are over the atoms. The mean bond length is over all those pairs. The check against measurements used each kind of bond's median instead, and not this mean. The formation energy is from the elements' crystals and molecules, whose runs had their own cutoff and k-meshes, with no correction.", "check_against_measurements": {"summary": "Against measurements on amorphous metals, this method's mean error, and its root-mean-square error in a change, were: density 3% high and 9% (31 cases); Young's modulus 9% low and 17% (58 cases, and 2 with no value). Over amorphous materials of all sorts, they were 1% high and 2% for 50 bond lengths, and 1% high and 13% for 53 coordination numbers. No formation energy or thermal conductivity was compared. Magnetisations were compared almost only for alloys rich in Fe, Co and Ni. The spins start parallel, so a dilute alloy can keep a moment here and really be no ferromagnet, as Co₄₅Y₅₅ did, with 0.12 T.", "properties": {"density": {"bar": "missed, with an error in a change of 9%, against a bar of 5.5% and 80% for predicting no change", "least_change_taken_as_resolved": "10%"}, "Young's modulus": {"bar": "missed, with an error in a change of 17% (20% among films), against a bar of 11% and 81% for predicting no change", "least_change_taken_as_resolved": "22%"}}}, "atoms_in_the_cell": {"Ni": 57, "Si": 8, "Zr": 35}, "density_g_per_cm3": 7.65, "youngs_modulus_gpa": null, "mean_coordination": 11.92, "mean_bond_length_angstrom": 2.772, "formation_energy_ev_per_atom": -0.417, "bulk_modulus_gpa": null, "shear_modulus_gpa": null, "failures": [], "structure_from_the_learned_potential": {"cubic_cell_side_angstrom": 11.391, "positions_angstrom": {"Ni": [[0.267, 7.724, 2.344], [6.587, 5.057, 9.1], [6.072, 1.374, 11.27], [7.426, 6.756, 2.811], [0.853, 4.254, 5.747], [3.865, 7.508, 8.331], [6.843, 10.297, 8.154], [2.633, 3.656, 7.379], [7.698, 0.238, 9.885], [10.774, 2.9, 4.303], [3.109, 1.798, 1.266], [5.837, 3.318, 4.309], [4.768, 3.32, 8.848], [9.843, 1.013, 9.18], [0.667, 5.815, 0.673], [3.781, 3.89, 2.457], [0.909, 2.077, 11.238], [5.524, 10.673, 10.25], [5.341, 8.039, 1.699], [8.589, 6.987, 9.904], [2.724, 8.868, 6.407], [5.364, 9.45, 5.745], [2.927, 8.941, 1.426], [7.006, 8.774, 10.718], [1.712, 3.266, 3.624], [7.474, 3.455, 0.687], [9.602, 4.728, 5.304], [9.875, 6.152, 1.986], [1.917, 10.995, 7.625], [2.949, 10.129, 10.284], [4.674, 5.365, 7.47], [4.415, 5.679, 9.975], [7.07, 7.706, 5.485], [8.286, 0.815, 7.368], [10.545, 3.19, 9.66], [5.814, 1.115, 8.625], [10.381, 9.567, 3.651], [1.857, 11.128, 0.768], [0.932, 7.877, 4.711], [9.08, 7.74, 7.37], [1.009, 1.985, 8.524], [3.718, 1.341, 7.153], [0.292, 4.544, 8.025], [6.972, 3.176, 7.17], [2.234, 6.764, 10.105], [10.976, 6.339, 6.379], [10.895, 3.557, 1.752], [9.267, 1.806, 2.808], [7.759, 0.211, 4.284], [2.82, 11.12, 3.099], [8.213, 2.565, 5.042], [5.169, 11.052, 3.864], [7.427, 10.69, 0.721], [10.905, 0.148, 7.272], [5.317, 6.938, 3.914], [10.793, 10.4, 1.08], [1.201, 10.474, 4.945]], "Si": [[4.652, 7.277, 6.13], [1.04, 9.794, 2.69], [5.74, 4.993, 2.658], [1.916, 8.737, 8.753], [3.411, 10.976, 5.53], [8.97, 10.94, 2.397], [4.735, 3.287, 6.466], [1.766, 3.763, 1.331]], "Zr": [[7.657, 2.785, 9.55], [6.659, 1.593, 2.409], [10.057, 2.696, 7.028], [9.458, 1.332, 0.284], [9.701, 4.839, 11.206], [4.905, 3.646, 0.13], [9.038, 8.367, 1.091], [4.623, 10.836, 1.209], [4.355, 10.135, 8.038], [1.448, 1.693, 5.923], [3.373, 8.585, 3.909], [9.453, 7.276, 4.476], [3.236, 6.247, 1.438], [6.568, 7.569, 8.241], [0.51, 5.481, 3.535], [8.49, 4.274, 2.978], [8.235, 9.805, 6.18], [0.601, 1.225, 2.416], [8.943, 5.27, 7.891], [1.996, 6.353, 7.032], [1.948, 4.223, 9.95], [0.521, 11.144, 9.861], [11.143, 6.902, 9.161], [3.527, 5.061, 4.737], [3.815, 1.853, 3.958], [6.763, 5.24, 5.585], [3.401, 1.261, 9.929], [6.781, 6.169, 0.229], [4.476, 8.19, 10.686], [9.156, 9.607, 9.412], [6.067, 0.855, 6.034], [6.874, 9.316, 3.284], [11.373, 9.04, 6.776], [0.881, 8.505, 0.048], [10.15, 0.447, 4.9]]}}, "structure_relaxed_by_dft": {"cubic_cell_side_angstrom": 11.365, "positions_angstrom": {"Ni": [[0.125, 7.712, 2.29], [6.567, 5.087, 9.043], [6.009, 1.362, 11.216], [7.413, 6.719, 2.763], [0.853, 4.246, 5.651], [3.823, 7.522, 8.333], [6.826, 10.266, 8.095], [2.613, 3.656, 7.331], [7.691, 0.23, 9.864], [10.744, 2.879, 4.299], [3.201, 1.738, 1.262], [5.826, 3.282, 4.378], [4.744, 3.305, 8.867], [9.867, 1.118, 9.266], [0.681, 5.741, 0.625], [3.808, 3.833, 2.475], [0.817, 2.051, 11.232], [5.536, 10.612, 10.195], [5.429, 8.018, 1.674], [8.579, 6.999, 9.858], [2.733, 8.862, 6.354], [5.394, 9.454, 5.78], [2.962, 8.901, 1.395], [7.012, 8.785, 10.689], [1.667, 3.265, 3.584], [7.481, 3.413, 0.749], [9.608, 4.712, 5.299], [9.759, 6.141, 1.931], [1.877, 10.962, 7.61], [2.942, 10.007, 10.237], [4.67, 5.368, 7.476], [4.392, 5.655, 9.932], [7.05, 7.714, 5.573], [8.275, 0.801, 7.48], [10.531, 3.3, 9.6], [5.787, 1.116, 8.618], [10.435, 9.553, 3.696], [1.86, 11.073, 0.739], [0.992, 7.881, 4.578], [9.042, 7.701, 7.284], [0.999, 1.94, 8.548], [3.672, 1.346, 7.199], [0.333, 4.494, 7.917], [6.921, 3.229, 7.202], [2.229, 6.734, 10.07], [10.955, 6.329, 6.292], [10.884, 3.525, 1.788], [9.188, 1.823, 2.808], [7.694, 0.28, 4.155], [2.865, 11.079, 3.03], [8.189, 2.591, 5.107], [5.159, 11.1, 3.871], [7.446, 10.691, 0.734], [10.757, 0.09, 7.342], [5.352, 6.938, 3.933], [10.794, 10.348, 1.073], [1.232, 10.517, 4.865]], "Si": [[4.61, 7.275, 6.14], [1.106, 9.689, 2.665], [5.742, 4.966, 2.705], [1.826, 8.7, 8.668], [3.424, 10.971, 5.541], [9.005, 10.884, 2.427], [4.706, 3.287, 6.47], [1.819, 3.704, 1.283]], "Zr": [[7.611, 2.794, 9.561], [6.46, 1.69, 2.417], [10.007, 2.684, 7.074], [9.41, 1.344, 0.355], [9.686, 4.827, 11.202], [4.887, 3.647, 0.155], [8.975, 8.389, 1.041], [4.652, 10.77, 1.178], [4.317, 10.121, 8.035], [1.38, 1.663, 5.967], [3.492, 8.618, 3.885], [9.39, 7.267, 4.438], [3.246, 6.234, 1.454], [6.555, 7.608, 8.237], [0.49, 5.509, 3.45], [8.489, 4.258, 3.04], [8.277, 9.822, 6.104], [0.59, 1.137, 2.441], [8.922, 5.259, 7.889], [1.989, 6.329, 6.971], [1.968, 4.201, 9.895], [0.531, 11.086, 9.87], [11.145, 6.797, 9.099], [3.505, 5.073, 4.709], [3.678, 1.873, 4.042], [6.726, 5.279, 5.595], [3.389, 1.22, 9.97], [6.829, 6.096, 0.245], [4.532, 8.125, 10.687], [9.167, 9.591, 9.283], [6.089, 0.855, 6.052], [6.855, 9.327, 3.304], [11.357, 9.017, 6.628], [0.882, 8.434, 0.036], [10.092, 0.493, 4.924]]}}, "notes_on_the_results": {"why_null": "Values of youngs_modulus_gpa, bulk_modulus_gpa and shear_modulus_gpa that aren't known to be sound are left out."}, "run_times": ["melt and quench on the learned potential PET-MAD-S 1.6, 6 runs (100 atoms): 6,919 to 8,693 s each on 4 vCPUs (AMD EPYC).", "r²SCAN relaxation in VASP, 6 runs (100 atoms): 847 to 3,430 s each on 16 vCPUs (AMD EPYC, Intel Xeon).", "r²SCAN elastic constants in VASP, 6 runs (100 atoms): 1,113 to 2,679 s each on 16 vCPUs (AMD EPYC, Intel Xeon)."]}